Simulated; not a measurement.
{"formula": "RbV2O4(IO3)3", "space_group": "Ima2", "property": "effective masses", "method": {"name": "r²SCAN without spin–orbit coupling or phonons, as the bare bands' conductivity masses, averaged over each edge's carriers at 300 K", "program": "The DFT code and BoltzTraP2 26.3.1"}, "notes": ["A carrier's mass is the harmonic mean over directions.", "The distance to the next band is the least at one k-point, among the states within 0.1 eV of the edge.", "A density-of-states mass gives the effective density of states at 300 K, and can lie under the conductivity mass where a band isn't parabolic.", "Coordinates of k are in the reciprocal axes of the conventional cell.", "The remaining notes are on the crystal's structure and ground state.", "The gap in r²SCAN is typically 20 to 30% too narrow, by our tests."], "caution": "Some of these results are doubtful; see the notes after them.", "structure": {"cell": {"a": 13.841, "b": 10.376, "c": 8.094}, "sites": [["Rb", "4b", 0.25, 0.1095, 0.0011], ["V", "8c", 0.129, 0.0168, 0.4815], ["I", "4b", 0.25, 0.726, 0.2239], ["I", "8c", 0.0099, 0.2453, 0.2513], ["O", "4a", 0, 0, 0.5231], ["O", "4b", 0.25, 0.5168, 0.9013], ["O", "4b", 0.25, 0.6618, 0.4291], ["O", "8c", 0.0316, 0.1618, 0.9339], ["O", "8c", 0.0975, 0.6525, 0.8088], ["O", "8c", 0.1028, 0.1165, 0.2825], ["O", "8c", 0.1494, 0.6234, 0.1452], ["O", "8c", 0.1527, 0.134, 0.6054]], "relaxed_in": "r²SCAN", "starting_structure": "a measured one from the Crystallography Open Database"}, "values": {"electron_mass_mₑ": 5.1, "electron_masses_by_direction_mₑ": {"along a": 3.1, "along b": 6.0, "along c": 9.8}, "electron_density_of_states_mass_mₑ": 4.3, "effective_density_of_conduction_states_at_300_K_per_cm3": 2.2e+20, "conduction_bottom_at": "zone-boundary point k = (1, 0, 0)", "distance_to_the_next_conduction_band_eV": 0.01, "hole_mass_mₑ": 1.7, "hole_masses_by_direction_mₑ": {"along c": 0.65, "along a": 9.0, "along b": 14}, "hole_density_of_states_mass_mₑ": 4.0, "effective_density_of_valence_states_at_300_K_per_cm3": 2e+20, "valence_top_at": "zone-boundary point k = (1, 0, 0)", "distance_to_the_next_valence_band_eV": 0.0}, "ground_state": {"method": "r²SCAN", "program": "dft", "energy_above_hull_meV_per_atom": 1, "magnetic_order": "none"}, "notes_on_the_results": {"on_the_method": {"known_error": "We have no test on bands as narrow as its electrons', whose masses depend strongly on the functional, and whose real carriers often hop as small polarons, while in our tests the holes' masses of nine semiconductors were 13% off HSE06's."}}, "run_times": {"this_property": ["r²SCAN single point with band energies, 5 runs (38 atoms, 3×3×3 k-mesh): from 29 s (bands at 24 k-points) to 3.7 min (bands at 320 k-points) on 16 vCPUs (AMD EPYC), summing to 11 min.", "r²SCAN single point with band energies (38 atoms, 3×3×3 k-mesh, bands at 1 k-point): 41 s on 4 vCPUs (AMD EPYC).", "BoltzTraP2, band interpolation and Boltzmann transport (38 atoms, 6 bands, 386 irreducible k-points): 5 s on 4 vCPUs (AMD EPYC).", "Together these used 3.1 vCPU-hours."]}}